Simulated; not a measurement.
{"formula": "Hf3Zr2Bi2", "space_group": "C2/m", "property": "Bader charges", "method": {"name": "r²SCAN, with Bader's analysis of the density", "program": "our DFT code", "known_error": "In our tests on over 100 crystals, our DFT code's and VASP's mean charges of an element differed by 0.01 e in the median, and by about 0.3 e at most, in perchlorates, where our DFT code's match a calculation with all the electrons."}, "notes": ["Sites are numbered by element in the order of the structure's list, and are given only where an element's atoms differ by 0.05 e or more.", "A Bader charge is not an oxidation state: in a salt it's usually smaller, and in an alloy it also counts how the atoms share the space.", "Our own script averages the atoms' charges, and gives any maximum of the density on a bond between two like atoms of a non-metal or metalloid to those atoms.", "Electrons between the atoms, as in an electride, count as an atom's unless the density has a maximum there.", "The values leave out spin–orbit coupling."], "values": {"mean_charges_e": {"Hf": 0.46, "Zr": 0.73, "Bi": -1.42}, "charges_of_unlike_sites_e": {"Hf1": 0.7, "Hf2": 0.35}, "mean_basin_volumes_Å3": {"Hf": 21.0, "Zr": 19.5, "Bi": 31.6}}, "structure": {"cell": {"a": 10.926, "b": 4.024, "c": 7.744, "beta": 104.04}, "sites": [["Hf", "2a", 0, 0, 0], ["Hf", "4i", 0.1257, 0, 0.449], ["Zr", "4i", 0.405, 0, 0.2592], ["Bi", "4i", 0.3154, 0, 0.8191]], "relaxed_in": "r²SCAN", "starting_structure": "a calculated one from the Alexandria database"}, "ground_state": {"method": "r²SCAN", "program": "our DFT code", "energy_above_hull_meV_per_atom": 75, "magnetic_order": "none"}, "run_times": {"this_property": ["Our DFT code, r²SCAN single point with Bader charges (7 atoms, 576 k-points): 34 s on 16 vCPUs (Intel Xeon)."]}}